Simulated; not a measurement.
{"formula": "Y4B3C4", "space_group": "P-1", "property": "electric field gradients and quadrupole couplings", "method": {"name": "r²SCAN", "program": "dft", "known_error": "In our tests on 74 crystals, 83 quadrupole couplings of various elements lay typically 10% from the measured ones, and within 25% four times in five, though small ones can be far off."}, "notes": ["The gradients are for atoms at rest. Vzz is the tensor's principal value of largest size. A coupling is the size of eQVzz/h, for the isotope's tabulated quadrupole moment Q (Stone, IAEA, INDC(NDS)-0833, 2021). A site's number counts its element's sites in the structure's order."], "caution": "Some of these results are doubtful; see the notes after them.", "values": {"sites": {"Y1": {"Vzz_1e21_V_per_m2": 6.66, "asymmetry": 0.12}, "Y2": {"Vzz_1e21_V_per_m2": 10.0, "asymmetry": 0.08}, "B1": {"Vzz_1e21_V_per_m2": -3.07, "asymmetry": 0.04, "Vzz_axis": "towards a neighbouring C", "isotope": "11B", "quadrupole_coupling_size_MHz": 3.01, "highest_NQR_line_MHz": 1.51}, "B2": {"Vzz_1e21_V_per_m2": -2.45, "asymmetry": 0.04, "Vzz_axis": "at 12° to its shortest bond (to C)", "isotope": "11B", "quadrupole_coupling_size_MHz": 2.4, "highest_NQR_line_MHz": 1.2}, "C1": {"Vzz_1e21_V_per_m2": -1.08, "asymmetry": 0.79}, "C2": {"Vzz_1e21_V_per_m2": -2.6, "asymmetry": 0.17}}}, "structure": {"cell": {"a": 3.571, "b": 3.604, "c": 11.995, "alpha": 92.61, "beta": 97.17, "gamma": 90.2}, "sites": [["Y", "2i", 0.2257, 0.9778, 0.3487], ["Y", "2i", 0.3685, 0.5506, 0.8621], ["B", "1a", 0, 0, 0], ["B", "2i", 0.1966, 0.5071, 0.5469], ["C", "2i", 0.1263, 0.9406, 0.1185], ["C", "2i", 0.2803, 0.5254, 0.6702]], "relaxed_in": "r²SCAN", "starting_structure": "a calculated one from the Open Quantum Materials Database"}, "ground_state": {"method": "r²SCAN", "program": "dft", "energy_above_hull_meV_per_atom": 0, "magnetic_order": "none"}, "notes_on_the_results": {"notes": ["By Löwdin's projections, B1's p orbital along the axis of Vzz holds 0.92 electrons, and the two across it 0.74 each on average; B2's p orbital along the axis of Vzz holds 0.93 electrons, and the two across it 0.78 each on average. These counts move charge from anions to cations, so they compare only between sites with like neighbours, and to about 0.03 electron. In our tests an imbalance of under 0.2 electron followed the gradient poorly.", "At Y1, Y2, C1 and C2, a coarser mesh of k-points may change the gradient by up to a quarter, or by 0.04 × 10²¹ V/m² where it is small."]}, "run_times": {"this_property": ["r²SCAN single point with electric field gradients, 2 runs (11 atoms): 8 s (616 k-points) and 20 s (1,248 k-points) on 16 vCPUs (AMD EPYC).", "r²SCAN single point (11 atoms, 616 k-points): 17 s on 16 vCPUs (AMD EPYC).", "Together these used 12 vCPU-minutes."]}}